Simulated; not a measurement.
{"step": "cyclo[CCH(O)CH2CH2CHCHCH2CH2]* → cyclo[CCH(O)CH2CH2CCHCH2CH2]* + H*", "face": "Ir(100)", "about": "Part of a network of reactions for the thermal atomic layer deposition of Ir on itself. The slab was cut from the crystal at rev-vdW-DF2's lattice (a = 3.859 Å), and is 7.7 Å thick, with its lowest 60% of atoms held. In rev-vdW-DF2 its surface energy is 22% above that of the lowest face that was tried, (111). In rev-vdW-DF2's tests of this slab with Cl, CO and an adatom, a finer k-mesh than the energies' moved an energy of adsorption by up to 0.009 eV (0.5%), a wider cell (where the site was the same) by 0.02 eV (0.9%), and more held layers by 0.06 eV (3.3%), where the percentages are of those energies' mean size. This face is as it was cut. A real clean Ir(100) takes on a denser, nearly hexagonal top layer, which many adsorbates undo, and which wasn't calculated.", "method": "Plane-wave PAW DFT in our DFT code. rev-vdW-DF2 made the structures and vibrations, from starts that learned potentials proposed, and r²SCAN+rVV10, optB88-vdW and RPBE are single points on those structures. optB88-vdW is close kin to rev-vdW-DF2, so their agreement shows little, and RPBE has no dispersion, so it binds large fragments too weakly. A star marks what is adsorbed. Each fragment is alone in its cell on a clean face, where a film that grows is crowded and rough. Energies are electronic, with no zero-point energy unless they say so. The slab is Ir80, with its lowest 48 atoms held, in a cell of 1.19 nm² by 25 Å, with a dipole correction. Its k-mesh is 2×2 shifted for structures and 3×3 shifted for energies, which are extrapolated from a Gaussian smearing of 0.2 eV. Each energy had a search for lower electronic states. rev-vdW-DF2's also tested for a magnet, and the other methods have spin only where it found one. Wavenumbers are with the slab held still, so by the reduced mass the stretch of a bond to one of its atoms is too low, by up to about half where that atom is much the lighter. Reactants and products are each at their lowest found, and apart, from runs that aren't among those timed here. Atoms count as bonded within 1.22 times the sum of their covalent radii plus 0.1 Å, and hollows of different stacking aren't told apart.", "search": "The learned potential PET-MAD began 18 scans and 40 guesses with the bonds half made, and refined the lowest, which it also tried at 24 other places. Another learned potential climbed from 32 copies of the lowest tops. DFT tried 1 of the lowest paths, and a lower one may exist. Moves between sites and conformers are taken to be faster than the step. One calculator jumped between all these structures, which is the likely cause of any warning on its trajectory's energy.", "known_errors": ["Against 15 barriers of small molecules on Ru, Rh, Ir and NiAl, derived from measurements (three are those of functionals that match molecular beams, one of them RPBE), the mean absolute error was 0.41 eV (46% of the mean size) in rev-vdW-DF2, 0.50 (55%) in r²SCAN+rVV10, 0.35 (39%) in optB88-vdW and 0.16 (18%) in RPBE. On average rev-vdW-DF2 put the 7 from the gas 0.56 eV (77%) too low, the 5 splittings on the surface 0.29 eV (31%) too low and the 3 recombinations 0.28 eV (22%) too high. In rev-vdW-DF2, 29 differences between them of over 0.2 eV (0.87 on average) were 58% off, and 86% had the right sign. So rev-vdW-DF2 missed our pass mark (0.2 eV and 25%, with differences under 50% off and 85% right in sign). RPBE met it. Trends between faces are barely tested. No measured case had a halogen, a precursor or a large ligand, or was on Mo or a silicide.", "A random 162 steps were searched again on PET-MAD alone, about three times as hard and from another seed. In rev-vdW-DF2 its top was over 0.1 eV lower (about 14% of a typical barrier) in 24, and that much higher in 11. Only 10 of the lower ones were converged saddles that lead to the products, and those were at most 0.5 eV lower.", "As a test of the program alone, VASP made r²SCAN+rVV10 single points on the same structures for 1099 steps of smaller fragments without spin. Its barriers differed from our DFT code's by a mean 0.004 eV (0.6% of their mean size), and by at most 0.03."], "outcome": "The top is a saddle that was converged on DFT's forces, with a negative curvature along its mode. DFT relaxations from its two sides gave the structures before and after it. Those could stop at 0.05 eV/Å, so either may be a shelf and no true minimum.", "top_above_the_reactants_eV": {"rev-vdW-DF2": 0.09, "r²SCAN+rVV10": 0.08, "optB88-vdW": 0.12, "RPBE": 0.13, "range": "0.05 eV, 48% of their mean size (0.04 eV without RPBE)"}, "reaction_energy_eV": {"rev-vdW-DF2": -0.58, "r²SCAN+rVV10": -0.63, "optB88-vdW": -0.54, "RPBE": -0.51, "range": "0.12 eV, 21% of their mean size (0.09 eV without RPBE)", "signs": "agree"}, "rates": {"about": "By transition-state theory, at kT/h over the highest in free energy of the top and the two sides, with no tunnelling, diffusion or count of equivalent paths. Where two fragments meet, a constant is per site, and is to be multiplied by both coverages. The adsorbate's atoms vibrate harmonically on a rigid slab, with imaginary modes and those under 50 cm⁻¹ raised to that, which understates the entropy of what is loosely bound.", "°C": [200, 300, 400], "forward": {"rev-vdW-DF2_zero_point_change_to_the_top_eV": -0.09, "rev-vdW-DF2_prefactor_over_the_top_at_300_°C_per_s": "8.3e+12", "log10_rate_constant_per_s": {"rev-vdW-DF2": [12.9, 13.0, 13.0], "r²SCAN+rVV10": [13.0, 13.1, 13.1], "optB88-vdW": [12.6, 12.7, 12.8], "RPBE": [12.5, 12.6, 12.7], "range": [0.5, 0.5, 0.4], "range_without_RPBE": [0.4, 0.4, 0.3]}}, "backward": {"rev-vdW-DF2_zero_point_change_to_the_top_eV": 0.02, "rev-vdW-DF2_prefactor_over_the_top_at_300_°C_per_s": "7.8e+12", "log10_rate_constant_per_s": {"rev-vdW-DF2": [5.6, 6.9, 7.8], "r²SCAN+rVV10": [5.1, 6.5, 7.5], "optB88-vdW": [5.7, 7.0, 7.9], "RPBE": [5.9, 7.1, 8.0], "range": [0.8, 0.6, 0.5], "range_without_RPBE": [0.6, 0.5, 0.4]}}}, "in_rev-vdW-DF2": {"apart": {"cyclo[CCH(O)CH2CH2CHCHCH2CH2]*": "O to 2 Ir; C to 2 Ir (×2); C to 1 Ir; H to 1 Ir", "H*": "H to 2 Ir", "cyclo[CCH(O)CH2CH2CCHCH2CH2]*": "O to 2 Ir; C to 2 Ir (×2); C to 1 Ir"}, "along_the_path": {"before": {"eV_against_the_top_on_the_structures_mesh": -0.09, "parting_C13–H14_Å": 1.21, "bonded": "O to 2 Ir; C to 2 Ir (×2); C to 1 Ir; H to 1 Ir"}, "top": {"eV_against_the_top_on_the_structures_mesh": 0.0, "parting_C13–H14_Å": 1.5, "bonded": "O to 2 Ir; C to 2 Ir (×2); C to 1 Ir; H to 1 Ir"}, "after": {"eV_against_the_top_on_the_structures_mesh": -0.7, "parting_C13–H14_Å": 2.89, "bonded": "O to 2 Ir; C to 2 Ir (×2); C to 1 Ir; H to 2 Ir"}}, "at_the_top": {"bonds_to_the_slab_Å": {"O1–Ir(s)": [2.1, 2.12], "C4–Ir(s)": [2.04, 2.13], "C11–Ir(s)": [2.23], "C13–Ir(s)": [2.06, 2.27], "H14–Ir(s)": [1.66]}, "own_bonds_Å": {"O1–C2": 1.44, "C2–C4": 1.51, "C4–C5": 1.53, "C5–C8": 1.54, "C8–C11": 1.52, "C11–C13": 1.52, "C13–C15": 1.54, "C2–C18": 1.54, "C15–C18": 1.55}, "bader_charge_e": -0.74, "bader_charges_e": {"O1": -0.94, "C2": 0.47, "C4": -0.23, "C5": 0.02, "C8": 0.05, "C11": -0.1, "C13": -0.2, "C15": 0.03, "C18": 0.03}, "work_function_eV": {"clean": 5.81, "with_it": 4.57}, "d_band_centre_of_the_bonded_atoms_when_clean_eV": -2.02, "largest_move_of_a_slab_atom_Å": 0.14, "wavenumbers_cm-1": "698i 129 170 175 240 248 275 282 315 349 362 415 454 494 495 549 591 612 642 702 771 783 803 843 865 900 938 956 986 996 1025 1055 1078 1086 1146 1164 1176 1218 1226 1244 1256 1288 1301 1311 1320 1369 1405 1413 1434 1959 2622 2862 2872 2888 2897 2921 2934 2949 2976 2988", "structure_Å": "O1 0.00 0.00 1.60; C2 -0.04 -1.17 2.44; H3 -0.94 -1.03 3.07; C4 -0.19 -2.47 1.66; C5 -0.33 -3.68 2.59; H6 -0.94 -3.41 3.47; H7 -0.93 -4.46 2.05; C8 0.98 -4.37 3.03; H9 0.76 -5.43 3.25; H10 1.35 -3.93 3.98; C11 2.10 -4.30 2.00; H12 2.94 -4.95 2.31; C13 2.53 -2.87 1.73; H14 4.03 -3.02 1.70; C15 2.53 -1.79 2.83; H16 3.11 -2.16 3.69; H17 3.10 -0.94 2.41; C18 1.18 -1.25 3.38; H19 0.86 -1.86 4.23; H20 1.36 -0.24 3.78; Ir(s) -1.45 0.20 0.07; Ir(s) 1.41 0.20 0.06; Ir(s) -1.39 -2.53 0.01; Ir(s) 1.28 -2.54 0.12; Ir(s) 1.42 -5.24 0.09; Ir(s) 4.10 -2.57 0.11"}}, "run_times": ["a search for a fragment's poses with the learned potential PET-MAD (100 atoms): 808 s on 16 vCPUs (Intel Xeon).", "a search for a step's saddles with the learned potential PET-MAD (100 atoms): 1,076 s on 16 vCPUs (AMD EPYC).", "rev-vdW-DF2 search for a saddle and its ends in our DFT code, with the learned potential PET-MAD choosing the steps (100 atoms): 689 s on 16 vCPUs (AMD EPYC).", "rev-vdW-DF2 relaxation of a slab in our DFT code (80 atoms): 58 s on 16 vCPUs (Intel Xeon).", "rev-vdW-DF2 single point on a slab in our DFT code, with a search for lower electronic states, 3 runs (80 to 100 atoms): 29 to 784 s each on 16 vCPUs (AMD EPYC).", "r²SCAN+rVV10 single point on a slab in our DFT code, with a search for lower electronic states, 2 runs (80 to 100 atoms): 193 to 498 s each on 16 vCPUs (AMD EPYC, Intel Xeon).", "optB88-vdW single point on a slab in our DFT code, with a search for lower electronic states, 2 runs (80 to 100 atoms): 49 to 102 s each on 16 vCPUs (AMD EPYC, Intel Xeon).", "RPBE single point on a slab in our DFT code, with a search for lower electronic states, 2 runs (80 to 100 atoms): 56 to 82 s each on 16 vCPUs (AMD EPYC).", "searches for saddles and their ends with a learned potential, and not DFT (100 atoms): 16 s on one shared H100.", "rev-vdW-DF2 force constants of an adsorbate by finite differences in our DFT code, 4 runs (100 atoms): 549 to 1,978 s each on 16 vCPUs (AMD EPYC, Intel Xeon)."]}